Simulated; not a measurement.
{"formula": "YMn3(BO3)4", "space_group": "R3", "property": "band gap", "method": {"name": "HSE06, without phonons or spin–orbit coupling", "program": "dft", "known_error": "In our tests on 44 magnetic insulators of 3d metals, HSE06 missed the measured gap, mostly an edge of absorption, by 0.7 eV on average, and was usually too wide."}, "notes": ["The least direct gap is taken within one spin.", "Coordinates of k are in the reciprocal axes of the conventional cell.", "The remaining notes are on the crystal's structure and ground state.", "r²SCAN+U can choose the wrong magnetic order, or give one to a crystal that really has none.", "With a U, an order of the d orbitals can distort a crystal far more than it really does."], "caution": "The crystal's structure or ground state is in some doubt; see the notes after the results.", "structure": {"cell": {"a": 9.433, "c": 7.718}, "sites": [["Y", "3a", 0, 0, 0], ["Mn", "9b", 0.0015, 0.552, 0.0212], ["B", "3a", 0, 0, 0.521], ["B", "9b", 0.1184, 0.337, 0.8593], ["O", "9b", 0.0177, 0.1956, 0.1882], ["O", "9b", 0.0223, 0.602, 0.5684], ["O", "9b", 0.1402, 0.4508, 0.4869], ["O", "9b", 0.1465, 0.1452, 0.5224]], "relaxed_in": "r²SCAN+U (U = 1.7 eV on Mn)", "starting_structure": "a guess, made by putting other elements into a known structure and scaling its cell"}, "values": {"band_gap_eV": 2.49, "gap_type": "indirect", "valence_top_at": "zone-boundary point k = (0.5, 0.5, 0)", "conduction_bottom_at": "Γ", "least_direct_gap_eV": 2.73, "least_direct_gap_at": "zone-boundary point k = (0.5, 0, 0.5)", "sizes_of_the_largest_moments_within_atomic_spheres_μB": {"Mn": 3.36}}, "ground_state": {"method": "r²SCAN+U", "program": "dft", "energy_above_hull_meV_per_atom": 28, "band_gap_eV": 0.97, "magnetic_order": "ferromagnetic"}, "notes_on_the_results": {"notes": ["Both edges belong to the majority spin.", "The remaining notes are on the crystal's structure and ground state.", "The crystal's relaxation began in space group R32 with 20 atoms in the primitive cell, and didn't keep that symmetry."]}, "run_times": {"this_property": ["HSE06 single point with band energies (20 atoms, 54 k-points, bands at 2 k-points, spin-polarised): 72 s on 16 vCPUs (AMD EPYC)."]}}